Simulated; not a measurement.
{"fragment": "CH2NH2", "formula": "CH4N", "face": "C54-TiSi₂(111)", "about": "Part of a network of reactions for the thermal atomic layer deposition of TiSi2 on itself. The slab was cut from the crystal at rev-vdW-DF2's lattice (a = 4.805, b = 8.267, c = 8.541 Å), and is 6.9 Å thick, with its lowest 42% of atoms held and Si outermost. In rev-vdW-DF2 it had the lowest surface energy of 26 endings of 9 low-index faces that aren't polar, each in its smallest cell, at chemical potentials midway between those of the film's equilibria with its two neighbouring solids. In rev-vdW-DF2's tests of this slab with Cl, CO and an adatom, a finer k-mesh than the energies' moved an energy of adsorption by up to 0.01 eV (1.1%), a wider cell (where the site was the same) by 0.006 eV (0.5%), and more held layers by 0.04 eV (3.5%), where the percentages are of those energies' mean size. The film is taken to be this form of the crystal, though it may grow in another, or be amorphous.", "method": "Plane-wave PAW DFT. rev-vdW-DF2 made the structures and vibrations, from starts that learned potentials proposed, and r²SCAN+rVV10, optB88-vdW and RPBE are single points on those structures. optB88-vdW is close kin to rev-vdW-DF2, so their agreement shows little, and RPBE has no dispersion, so it binds large fragments too weakly. A star marks what is adsorbed. Each fragment is alone in its cell on a clean face, where a film that grows is crowded and rough. Energies are electronic, with no zero-point energy unless they say so. The slab is Ti24Si48, with its lowest 30 atoms held, in a cell of 1.36 nm² by 22.5 Å, with a dipole correction. Its k-mesh is 2×2 shifted for structures and 3×3 for energies, which are extrapolated from a Gaussian smearing of 0.2 eV. Each energy had a search for lower electronic states. rev-vdW-DF2's also tested for a magnet, and the other methods have spin only where it found one. Free molecules and solids were relaxed in rev-vdW-DF2 too, in cells and meshes of their own, and each method has one cutoff for them and the slab. Atoms count as bonded within 1.22 times the sum of their covalent radii plus 0.1 Å, and hollows of different stacking aren't told apart. Wavenumbers are with the slab held still, so by the reduced mass the stretch of a bond to one of its atoms is too low, by up to about half where that atom is much the lighter.", "search": "The learned potential PET-MAD relaxed 40 starts, which were made by docking it at random sites. It then tried 16 changes to the lowest. Another learned potential relaxed 96 more starts. DFT relaxed 4 of the proposed structures.", "known_errors": ["Against 9 binding energies of H, O and small molecules on Ru, Rh and Ir, derived from measurements, the mean absolute error was 0.33 eV (29% of the mean size) in rev-vdW-DF2, 0.49 (43%) in r²SCAN+rVV10, 0.33 (29%) in optB88-vdW and 0.29 (25%) in RPBE. In rev-vdW-DF2, all of them were too strong. RPBE's error is mostly that of NH₃ and two alkanes, which it binds too weakly or not at all. In rev-vdW-DF2, 7 differences between them of over 0.2 eV (0.61 on average) were 25% off, and 100% had the right sign. So rev-vdW-DF2 missed our pass mark (0.2 eV and 25%, with differences under 50% off and 85% right in sign). Trends between faces are barely tested. No measured case had a halogen, a precursor or a large ligand, or was on Mo or a compound.", "A random 75 early fragments were searched again, about three times as hard and from another seed. In rev-vdW-DF2 that found a state over 0.1 eV lower (3% of a mean formation energy) in 6 of them, by at most 0.8 eV. The larger ones among them had had about 50 to 65 starts on PET-MAD, where later ones have 112."], "formation_energy_eV": {"reaction": "CH4(g) + NH3(g) → CH2NH2* + 1.5 H2(g)", "rev-vdW-DF2": 0.67, "r²SCAN+rVV10": 0.75, "optB88-vdW": 0.66, "RPBE": 1.39, "range": "0.73 eV, 84% of their mean size (0.09 eV without RPBE)", "signs": "agree"}, "in_rev-vdW-DF2": {"bonded": "C to 1 Si; N to 1 Ti", "bonds_to_the_slab_Å": {"C1–Si(s)": [1.92], "N4–Ti(s)": [2.32]}, "own_bonds_Å": {"C1–H2": 1.1, "C1–H3": 1.1, "C1–N4": 1.49, "N4–H5": 1.03, "N4–H6": 1.02}, "bader_charge_e": -0.6, "bader_charges_e": {"C1": -0.34, "H2": 0.02, "H3": 0.03, "N4": -1.05, "H5": 0.36, "H6": 0.37}, "work_function_eV": {"clean": 4.68, "with_it": 4.13}, "d_band_centre_of_the_bonded_atoms_when_clean_eV": 1.13, "largest_move_of_a_slab_atom_Å": 0.47, "poses_and_their_eV_above_it_on_the_structures_mesh": [["C to 1 Si; N to 1 Ti", 0.0], ["C to 1 Si; N to 1 Ti", 0.06], ["C to 1 Si; N to 1 Si", 0.26]], "structure_Å": "C1 0.00 0.00 1.80; H2 -0.70 0.05 2.65; H3 0.82 -0.69 2.05; N4 0.56 1.33 1.43; H5 1.41 1.56 1.97; H6 -0.12 2.06 1.63; Si(s) -0.73 -0.58 0.12; Ti(s) 0.80 1.49 -0.87"}, "run_times": ["a search for a fragment's poses with the learned potential PET-MAD (78 atoms): 188 s on 16 vCPUs (AMD EPYC).", "relaxations with a learned potential, and not DFT (78 atoms): 17 s on one shared H100.", "rev-vdW-DF2 relaxation of a slab, 5 runs (72 to 78 atoms): 25 to 185 s each on 16 vCPUs (AMD EPYC, Intel Xeon).", "rev-vdW-DF2 single point on a slab, with a search for lower electronic states, 3 runs (72 to 78 atoms): 15 to 293 s each on 16 vCPUs (AMD EPYC).", "r²SCAN+rVV10 single point on a slab, with a search for lower electronic states, 2 runs (72 to 78 atoms): 68 to 164 s each on 16 vCPUs (AMD EPYC).", "optB88-vdW single point on a slab, with a search for lower electronic states, 2 runs (72 to 78 atoms): 23 to 43 s each on 16 vCPUs (AMD EPYC).", "RPBE single point on a slab, with a search for lower electronic states, 2 runs (72 to 78 atoms): 31 to 42 s each on 16 vCPUs (AMD EPYC).", "rev-vdW-DF2 force constants of an adsorbate by finite differences in the DFT code (78 atoms): 397 s on 16 vCPUs (AMD EPYC)."]}